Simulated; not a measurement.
{"formula": "Ta2RhAl3", "space_group": "P6_3/mmc", "property": "plasma frequency and Fermi velocity", "method": {"name": "r²SCAN", "program": "The DFT code and BoltzTraP2 26.3.1", "known_error": "In our tests on 28 metals, its plasma frequencies missed the measured ones by 13% in the median and were mostly too high, most of all in the magnets Fe and FeSn, at 1.7 and 2.6 times the measured."}, "notes": ["BoltzTraP2 interpolated the bands from 585 irreducible k-points. The sums over the Fermi surface are at 300 K, without spin–orbit coupling. The plasma frequency is Drude's, unscreened. All electrons are taken to have one mean free path λ, which isn't calculated. Correlations that make electrons heavier are left out."], "structure": {"cell": {"a": 5.148, "c": 7.953}, "sites": [["Ta", "4f", "1/3", "2/3", 0.0705], ["Rh", "2a", 0, 0, 0], ["Al", "6h", 0.8304, 0.6608, 0.25]], "relaxed_in": "r²SCAN", "starting_structure": "a calculated one from the Alexandria database"}, "values": {"plasma_frequency_eV": 3.31, "rms_fermi_velocity_1e5_m_per_s": 3.37, "resistivity_times_mean_free_path_1e-16_ohm_m2": 16.3, "lowest_plasma_frequency_eV": 2.88, "highest_plasma_frequency_eV": 4.02, "resistivity_times_mean_free_path_along_best_axis_1e-16_ohm_m2": 11.7, "resistivity_times_mean_free_path_along_worst_axis_1e-16_ohm_m2": 20.4}, "ground_state": {"method": "r²SCAN", "program": "dft", "energy_above_hull_meV_per_atom": 0, "magnetic_order": "none"}, "notes_on_the_results": {"notes": ["The plasma frequency is 2.88 eV in the ab plane and 4.02 along c, with a root mean square of 3.31. On their own k-mesh, these sums have 0.56 states per eV and atom at the Fermi level.", "The resistivity times λ is 20.4 × 10⁻¹⁶ Ω m² in the ab plane and 11.7 along c, with a harmonic mean of 16.3."]}, "run_times": {"this_property": ["r²SCAN single point with band energies (12 atoms, 320 k-points, bands at 48 k-points): 14 s on 4 vCPUs (AMD EPYC).", "r²SCAN single point with band energies, 6 runs (12 atoms, 320 k-points): from 7 s (bands at 105 k-points) to 16 s (bands at 320 k-points) on 16 vCPUs (AMD EPYC), summing to 78 s.", "BoltzTraP2, band interpolation and Boltzmann transport, 4 runs (12 atoms, 5 bands): from 3 s (105 irreducible k-points) to 7 s (585 irreducible k-points) on 4 vCPUs (AMD EPYC), summing to 17 s.", "Together these used 23 vCPU-minutes."]}}